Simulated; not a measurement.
{"formula": "Cs2LiInCl6", "space_group": "R-3m", "property": "infrared spectrum", "method": {"name": "r²SCAN+rVV10, from the harmonic vibrations at Γ and the Born charges, with the response to a field in r²SCAN", "program": "dft", "known_error": "In our tests of r²SCAN on 200 measured infrared and Raman lines of 41 crystals, half of the frequencies were within 1.6% and nine in ten within 7%, soft ones worst, but no intensity was compared with a measurement."}, "notes": ["By symmetry, the optical modes are 7A1g + 9Eg, seen in Raman spectra alone; 8A2u + 10Eu, seen in infrared spectra alone; and 2A1u + 2A2g, seen in neither.", "Only a few kinds of bond are examined in naming a mode's motion, so it may also stretch others.", "The lines are at their harmonic, transverse frequencies. Stability away from Γ wasn't calculated. Intensities are areas, averaged over directions and for a mole of the formula as it's written. A relative one has the largest as 100, and is null where symmetry forbids the line. Brackets give the direction of the field that is absorbed. Only the main shares of the kinetic energy are given.", "The remaining notes are on the crystal's structure and ground state.", "The gap of a halide in r²SCAN+rVV10 is typically 25 to 35% too narrow, by our tests."], "caution": "The crystal's structure or ground state is in some doubt; see the notes after the results.", "structure": {"cell": {"a": 7.253, "c": 35.947}, "sites": [["Cs", "6c", 0, 0, 0.1261], ["Cs", "6c", 0, 0, 0.2901], ["Li", "6c", 0, 0, 0.4119], ["In", "3a", 0, 0, 0], ["In", "3b", 0, 0, 0.5], ["Cl", "18h", 0.1604, 0.8396, 0.4579], ["Cl", "18h", 0.1639, 0.8361, 0.0405]], "relaxed_in": "r²SCAN+rVV10", "starting_structure": "a measured one from the Crystallography Open Database"}, "values": {"infrared_active_lines": 18, "strongest_line_cm-1": 253, "its_intensity_km_per_mol": 428, "total_intensity_km_per_mol": 1791, "highest_polar_longitudinal_frequency_cm-1": 314, "lines": [{"frequency_cm-1": 37, "symmetry": "Eu (⊥ c)", "relative_intensity": 0, "raman_active": false, "kinetic_energy": "Cs 51%, Cl 29%, In 20%"}, {"frequency_cm-1": 43, "symmetry": "Eg", "relative_intensity": null, "raman_active": true, "kinetic_energy": "Cs 55%, Cl 45%"}, {"frequency_cm-1": 51, "symmetry": "A1g", "relative_intensity": null, "raman_active": true, "kinetic_energy": "Cs 99%"}, {"frequency_cm-1": 52, "symmetry": "A2u (∥ c)", "relative_intensity": 0, "raman_active": false, "kinetic_energy": "Cs 98%"}, {"frequency_cm-1": 55, "symmetry": "Eg", "relative_intensity": null, "raman_active": true, "kinetic_energy": "Cs 91%"}, {"frequency_cm-1": 55, "symmetry": "A1g", "relative_intensity": null, "raman_active": true, "kinetic_energy": "Cs 99%"}, {"frequency_cm-1": 62, "symmetry": "A2u (∥ c)", "relative_intensity": 6, "raman_active": false, "kinetic_energy": "Cs 55%, Cl 22%, In 22%"}, {"frequency_cm-1": 63, "symmetry": "A2g", "relative_intensity": null, "raman_active": false, "kinetic_energy": "Cl 100%", "motion": "turns InCl₆ groups"}, {"frequency_cm-1": 64, "symmetry": "Eg", "relative_intensity": null, "raman_active": true, "kinetic_energy": "Cl 58%, Cs 42%", "motion": "turns InCl₆ groups"}, {"frequency_cm-1": 68, "symmetry": "Eu (⊥ c)", "relative_intensity": 1, "raman_active": false, "kinetic_energy": "Cs 47%, In 28%, Cl 25%"}, {"frequency_cm-1": 72, "symmetry": "Eu (⊥ c)", "relative_intensity": 16, "raman_active": false, "kinetic_energy": "Cs 53%, Cl 25%, In 21%"}, {"frequency_cm-1": 80, "symmetry": "Eg", "relative_intensity": null, "raman_active": true, "kinetic_energy": "Cl 92%", "motion": "turns InCl₆ groups"}, {"frequency_cm-1": 84, "symmetry": "A2g", "relative_intensity": null, "raman_active": false, "kinetic_energy": "Cl 100%", "motion": "turns InCl₆ groups"}, {"frequency_cm-1": 88, "symmetry": "A2u (∥ c)", "relative_intensity": 2, "raman_active": false, "kinetic_energy": "In 52%, Cl 47%", "motion": "shifts InCl₆ groups"}, {"frequency_cm-1": 99, "symmetry": "A1u", "relative_intensity": null, "raman_active": false, "kinetic_energy": "Cl 100%", "motion": "bends InCl₆ groups"}, {"frequency_cm-1": 102, "symmetry": "Eu (⊥ c)", "relative_intensity": 5, "raman_active": false, "kinetic_energy": "Cl 86%", "motion": "bends InCl₆ groups"}, {"frequency_cm-1": 110, "symmetry": "A1u", "relative_intensity": null, "raman_active": false, "kinetic_energy": "Cl 100%", "motion": "bends InCl₆ groups"}, {"frequency_cm-1": 121, "symmetry": "Eu (⊥ c)", "relative_intensity": 36, "raman_active": false, "kinetic_energy": "Cl 75%", "motion": "bends InCl₆ groups"}, {"frequency_cm-1": 122, "symmetry": "Eu (⊥ c)", "relative_intensity": 0, "raman_active": false, "kinetic_energy": "Cl 93%", "motion": "bends InCl₆ groups"}, {"frequency_cm-1": 127, "symmetry": "A2u (∥ c)", "relative_intensity": 55, "raman_active": false, "kinetic_energy": "Cl 57%, In 37%", "motion": "bends InCl₆ groups"}, {"frequency_cm-1": 141, "symmetry": "Eu (⊥ c)", "relative_intensity": 34, "raman_active": false, "kinetic_energy": "Cl 68%, In 30%", "motion": "bends InCl₆ groups"}, {"frequency_cm-1": 141, "symmetry": "A1g", "relative_intensity": null, "raman_active": true, "kinetic_energy": "Cl 99%", "motion": "bends InCl₆ groups"}, {"frequency_cm-1": 143, "symmetry": "Eg", "relative_intensity": null, "raman_active": true, "kinetic_energy": "Cl 98%", "motion": "bends InCl₆ groups"}, {"frequency_cm-1": 149, "symmetry": "Eg", "relative_intensity": null, "raman_active": true, "kinetic_energy": "Cl 96%", "motion": "bends InCl₆ groups"}, {"frequency_cm-1": 160, "symmetry": "A1g", "relative_intensity": null, "raman_active": true, "kinetic_energy": "Cl 98%", "motion": "bends InCl₆ groups"}, {"frequency_cm-1": 165, "symmetry": "A2u (∥ c)", "relative_intensity": 9, "raman_active": false, "kinetic_energy": "Cl 80%, In 18%", "motion": "bends InCl₆ groups"}, {"frequency_cm-1": 178, "symmetry": "Eg", "relative_intensity": null, "raman_active": true, "kinetic_energy": "Cl 52%, Li 48%"}, {"frequency_cm-1": 194, "symmetry": "Eg", "relative_intensity": null, "raman_active": true, "kinetic_energy": "Cl 100%", "motion": "stretches In–Cl antisymmetrically"}, {"frequency_cm-1": 214, "symmetry": "Eu (⊥ c)", "relative_intensity": 39, "raman_active": false, "kinetic_energy": "Li 68%, Cl 28%"}, {"frequency_cm-1": 224, "symmetry": "Eg", "relative_intensity": null, "raman_active": true, "kinetic_energy": "Cl 51%, Li 49%"}, {"frequency_cm-1": 253, "symmetry": "Eu (⊥ c)", "relative_intensity": 100, "raman_active": false, "kinetic_energy": "Cl 78%, In 21%", "motion": "stretches In–Cl antisymmetrically"}, {"frequency_cm-1": 254, "symmetry": "A2u (∥ c)", "relative_intensity": 77, "raman_active": false, "kinetic_energy": "Cl 54%, Li 44%"}, {"frequency_cm-1": 266, "symmetry": "Eu (⊥ c)", "relative_intensity": 32, "raman_active": false, "kinetic_energy": "Cl 59%, In 26%", "motion": "stretches In–Cl antisymmetrically"}, {"frequency_cm-1": 268, "symmetry": "A1g", "relative_intensity": null, "raman_active": true, "kinetic_energy": "Cl 62%, Li 37%", "motion": "stretches In–Cl symmetrically"}, {"frequency_cm-1": 282, "symmetry": "A2u (∥ c)", "relative_intensity": 0, "raman_active": false, "kinetic_energy": "Cl 56%, In 23%, Li 21%", "motion": "stretches In–Cl antisymmetrically"}, {"frequency_cm-1": 284, "symmetry": "A1g", "relative_intensity": null, "raman_active": true, "kinetic_energy": "Cl 96%", "motion": "stretches In–Cl symmetrically"}, {"frequency_cm-1": 303, "symmetry": "A2u (∥ c)", "relative_intensity": 4, "raman_active": false, "kinetic_energy": "Cl 47%, Li 27%, In 26%", "motion": "stretches In–Cl antisymmetrically"}, {"frequency_cm-1": 317, "symmetry": "A1g", "relative_intensity": null, "raman_active": true, "kinetic_energy": "Li 57%, Cl 43%"}]}, "ground_state": {"method": "r²SCAN+rVV10", "program": "dft", "energy_above_hull_meV_per_atom": 0, "magnetic_order": "none"}, "notes_on_the_results": {"notes": ["The Born charges, as means over directions and each element's atoms, are 1.35 for Cs, 1.27 for Li, 3.14 for In and −1.18 for Cl. A line's dipole needn't follow from the mean Born charges, since their principal values run from −1.87 to −0.86 for Cl.", "The remaining notes are on the crystal's structure and ground state.", "Learned potentials relaxed some other structures of this formula and put them higher, and DFT didn't calculate them, so one may still be lower."]}, "run_times": {"this_property": ["r²SCAN+rVV10 finite-difference Γ-point phonons with their ground state (20 atoms, 25 k-points): 70 s on 16 vCPUs (AMD EPYC).", "r²SCAN DFPT permittivity and Born charges with their ground state (20 atoms, 25 k-points, further k-points of its own for the field's response): 14 s on 16 vCPUs (AMD EPYC).", "Together these used 22 vCPU-minutes."]}}